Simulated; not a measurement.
{"formula": "Rb3Pb2PaSe6", "space_group": "C2/m", "property": "Bader charges", "method": {"name": "r²SCAN+rVV10, with Bader's analysis of the density", "program": "our DFT code", "known_error": "In our tests on over 100 crystals, our DFT code's and VASP's mean charges of an element differed by 0.01 e in the median, and by about 0.3 e at most, in perchlorates, where our DFT code's match a calculation with all the electrons."}, "notes": ["A Bader charge is not an oxidation state: in a salt it's usually smaller, and in an alloy it also counts how the atoms share the space.", "Our own script averages the atoms' charges, and gives any maximum of the density on a bond between two like atoms of a non-metal or metalloid to those atoms.", "The values leave out spin–orbit coupling.", "The remaining notes are on the crystal's structure and ground state.", "Few compounds of Pa have been made, so a missing competing phase is likelier than usual.", "Without spin–orbit coupling, the gap in r²SCAN+rVV10 of a compound of Pb, Bi or Po can be far wider than the real one, as it is in PbTe and Bi₂Te₃.", "With spin–orbit coupling a gap in r²SCAN+rVV10 is usually too narrow, so it needn't be nearer the real one than the gap without."], "structure": {"cell": {"a": 7.599, "b": 13.12, "c": 8.168, "beta": 107.89}, "sites": [["Rb", "2a", 0, 0, 0], ["Rb", "4g", 0, 0.323, 0], ["Pb", "4h", 0, 0.165, 0.5], ["Pa", "2d", 0, 0.5, 0.5], ["Se", "4i", 0.2648, 0, 0.7056], ["Se", "8j", 0.2196, 0.3471, 0.7011]], "relaxed_in": "r²SCAN+rVV10", "starting_structure": "a calculated one from the Alexandria database"}, "values": {"mean_charges_e": {"Rb": 0.79, "Pb": 0.97, "Pa": 2.18, "Se": -1.08}, "mean_basin_volumes_Å3": {"Rb": 28.9, "Pb": 26.5, "Pa": 20.4, "Se": 37.9}}, "ground_state": {"method": "r²SCAN+rVV10", "program": "our DFT code", "energy_above_hull_meV_per_atom": 0, "magnetic_order": "none"}, "run_times": {"this_property": ["Our DFT code, r²SCAN+rVV10 single point with Bader charges (12 atoms, 96 k-points): 16 s on 16 vCPUs (Intel Xeon)."]}}